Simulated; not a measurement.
{"formula": "Sc4CoPd", "space_group": "C2/c", "property": "relaxed structure and formation energy", "method": {"name": "r²SCAN", "program": "dft", "known_error": "On magnetic metals in our tests, it missed measured formation enthalpies by 0.08 eV per atom and volumes by 2% on average. Its competing phases and elements may have used any of our builds. Put on one zero, their energies agreed within 0.13 meV per atom in nine of ten, but about one magnetic run in fifty ended in another state."}, "notes": ["A learned potential took the relaxation's first steps, and DFT finished it. No distortion of lower symmetry was looked for, except any that an order of spins or orbitals brings, so the crystal may be unstable against one.", "The hull is built from a list of measured and predicted phases of these elements, in the same method. Most of those were relaxed by a learned potential and then loosely by DFT, which in a few left the potential's cell as it was.", "In our tests the cohesive energies of 22 transition metals missed by 0.4 eV per atom on average, and a compound carries its elements' errors in proportion.", "The states at the Fermi level are averaged over about 0.1 eV.", "A label such as Sc1 counts that element's sites, in the structure's order.", "The formation energy is relative to hcp Sc (ferromagnetic in r²SCAN, unlike the real metal; the moments lower that metal by about 40 meV per Sc atom), ferromagnetic fcc Co (lower in r²SCAN than its usual form) and fcc Pd (ferromagnetic in r²SCAN, unlike the real metal; the moments lower that metal by about 10 meV per Pd atom).", "Our list of phases has no other structure of this formula, so none was compared.", "r²SCAN puts the magnetic metals Cr, Fe and Co too low in energy beside many of their compounds, so one that has been made can seem unstable, most of all where that element is among its competing phases. In our tests, the formation energies of CoSb, Co₂P, Zr₂Co, HfCo₂, FeGe, FeSi and Cr₃Si lay about 0.1 to 0.2 eV per atom above measured ones, but those of Pt's alloys with Cr or Fe (CrPt₃, FePt, FePt₃ and Fe₃Pt) lay about as far below.", "r²SCAN can give a metal moments that are too large, or that the real one lacks, and can choose the wrong order."], "structure": {"cell": {"a": 8.16, "b": 12.068, "c": 5.591, "beta": 119.34}, "sites": [["Sc", "8f", 0.1191, 0.1738, 0.0895], ["Sc", "8f", 0.2084, 0.4327, 0.3024], ["Co", "4e", 0, 0.9993, 0.25], ["Pd", "4e", 0, 0.6365, 0.25]], "relaxed_in": "r²SCAN", "before_relaxation": {"source": "a calculated one from the Alexandria database", "space_group": "C2/c", "cell": {"a": 8.173, "b": 12.102, "c": 5.59, "beta": 119.2}, "sites": [["Sc", "8f", 0.1176, 0.1759, 0.0873], ["Sc", "8f", 0.2107, 0.4327, 0.3086], ["Co", "4e", 0, 0.9989, 0.25], ["Pd", "4e", 0, 0.6346, 0.25]]}}, "values": {"formation_energy_eV_per_atom": -0.375, "energy_above_hull_meV_per_atom": 55, "cohesive_energy_eV_per_atom": 4.53, "band_gap_eV": 0.0, "states_at_fermi_level_per_eV_per_atom": 0.78, "unenhanced_sommerfeld_coefficient_mJ_per_K2_per_mol_of_atoms": 1.83, "density_g_per_cm3": 4.78, "volume_Å3_per_atom": 20.0, "magnetic_order": "antiferromagnetic", "kind_of_order_is_decided_in_this_method": true, "net_moment_μB_per_formula_unit": 0.0, "dimensions_of_bonding": 3, "is_polar": false, "nearest_neighbours_Å": {"Sc–Co": 2.6, "Sc–Pd": 2.82}, "neighbours": {"Sc1": "2 Co at 2.65 and 2.67 Å, 2 Pd at 2.82 and 2.83 Å and 8 Sc at 3.16 to 3.39 Å", "Sc2": "2 Co at 2.60 and 2.66 Å, 2 Pd at 2.83 and 2.92 Å and 8 Sc at 3.16 to 3.39 Å", "Co": "8 Sc at 2.60 to 2.67 Å and 2 Co at 2.80 Å", "Pd": "8 Sc (2 at 2.82, 4 at 2.83 and 2 at 2.92 Å)"}, "shortest_distances_of_other_pairs_Å": {"Co–Pd": 4.0}, "lowest_mixture_of_other_formulas": [{"formula": "Sc3Co2Pd", "space_group": "P4/mmm", "share_of_atoms": 0.5, "formation_energy_eV_per_atom": -0.53, "structure_is_from": "Alexandria"}, {"formula": "Sc2Pd", "space_group": "Fd-3m", "share_of_atoms": 0.25, "formation_energy_eV_per_atom": -0.662, "structure_is_from": "the Materials Project"}, {"formula": "Sc", "share_of_atoms": 0.25}], "energy_above_that_mixture_meV_per_atom": 55}, "run_times": {"relaxation_and_ground_state": ["The learned potential PET-OMat, first guess at the structure, which DFT may not use (12 atoms): 9 s on 4 vCPUs (AMD EPYC).", "r²SCAN single point, 2 runs (12 atoms): 26 s (192 k-points, light settings) and 28 s (45 k-points, spin-polarised) on 4 vCPUs.", "r²SCAN single point, 17 runs (spin-polarised): from 18 s (12 atoms, 192 k-points, light settings) to 2.6 min (48 atoms, 56 k-points, light settings) on 16 vCPUs (AMD EPYC), summing to 21 min.", "r²SCAN relaxation, 2 runs (spin-polarised): 40 s (12 atoms, 175 k-points, 5 steps) and 1.8 min (24 atoms, 180 k-points, 4 steps) on 16 vCPUs (AMD EPYC).", "r²SCAN single point with band energies (24 atoms, 180 k-points, bands at 160 k-points, spin-polarised): 3.1 min on 16 vCPUs (AMD EPYC).", "Together these used 7.1 vCPU-hours."]}}